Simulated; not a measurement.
{"formula": "Ca8BiAs5", "space_group": "I-4", "property": "relaxed structure and formation energy", "method": {"name": "r²SCAN+rVV10", "program": "our DFT code"}, "notes": ["A learned potential took the relaxation's first steps, and DFT finished it. No distortion of lower symmetry was looked for, except any that an order of spins or orbitals brings, so the crystal may be unstable against one.", "The values with spin–orbit coupling rest on a further run, with no atom moved. All the others leave it out. In our tests on six compounds, our DFT code and VASP differed by 0.01 eV per atom on average in the coupling's effect on the formation energy.", "The hull is built from a list of measured and predicted phases of these elements, in the same method. Most of those were relaxed by a learned potential and then loosely by DFT, which in a few left the potential's cell as it was.", "Without spin–orbit coupling, which lowers free atoms of Tl, Pb, Bi and Po, the cohesive energy is too high.", "The states at the Fermi level are averaged over about 0.1 eV.", "A label such as Ca1 counts that element's sites, in the structure's order.", "The formation energy is relative to fcc Ca, rhombohedral Bi and grey As.", "Our list of phases has no other structure of this formula, so none was compared."], "caution": "Some of these results are doubtful; see the notes after them.", "values": {"formation_energy_eV_per_atom": -1.278, "energy_above_hull_meV_per_atom": 47, "cohesive_energy_eV_per_atom": 3.82, "band_gap_eV": 0.0, "states_at_fermi_level_per_eV_per_atom": 0.62, "unenhanced_sommerfeld_coefficient_mJ_per_K2_per_mol_of_atoms": 1.47, "density_g_per_cm3": 4.11, "volume_Å3_per_atom": 26.08, "magnetic_order": "none", "formation_energy_with_spin_orbit_eV_per_atom": -1.29, "band_gap_with_spin_orbit_eV": 0.0, "states_at_fermi_level_with_spin_orbit_per_eV_per_atom": 0.44, "dimensions_of_bonding": 3, "is_polar": false, "nearest_neighbours_Å": {"Ca–As": 2.93, "Ca–Bi": 3.15}, "neighbours": {"Ca1": "5 As at 2.93 to 3.36 Å and 1 Bi at 3.33 Å", "Ca2": "5 As at 2.95 to 3.22 Å and 1 Bi at 3.15 Å", "Bi": "8 Ca (4 at 3.15 and 4 at 3.33 Å)", "As1": "8 Ca (4 at 2.95 and 4 at 3.18 Å)", "As2": "8 Ca at 2.93 to 3.36 Å"}, "shortest_distances_of_other_pairs_Å": {"Ca–Ca": 3.29}, "lowest_mixture_of_other_formulas": [{"formula": "Ca4As3", "space_group": "Pbam", "share_of_atoms": 0.75, "formation_energy_eV_per_atom": -1.383, "structure_is_from": "the Materials Project"}, {"formula": "Ca5Bi4", "space_group": "Cmce", "share_of_atoms": 0.161, "formation_energy_eV_per_atom": -1.022, "structure_is_from": "our own calculations"}, {"formula": "Ca3As2", "space_group": "Pnma", "share_of_atoms": 0.089, "formation_energy_eV_per_atom": -1.382, "structure_is_from": "our own calculations"}], "energy_above_that_mixture_meV_per_atom": 47}, "structure": {"cell": {"a": 9.05, "c": 8.916}, "sites": [["Ca", "8g", 0.0695, 0.1877, 0.3129], ["Ca", "8g", 0.076, 0.3351, 0.9445], ["Bi", "2a", 0, 0, 0], ["As", "2c", 0, 0.5, 0.25], ["As", "8g", 0.1311, 0.2521, 0.6294]], "relaxed_in": "r²SCAN+rVV10", "before_relaxation": {"source": "a calculated one from the Alexandria database", "space_group": "I-4", "cell": {"a": 9.143, "c": 8.998}, "sites": [["Ca", "8g", 0.0685, 0.189, 0.3138], ["Ca", "8g", 0.0758, 0.3348, 0.9438], ["Bi", "2a", 0, 0, 0], ["As", "2c", 0, 0.5, 0.25], ["As", "8g", 0.1313, 0.2524, 0.6294]]}}, "notes_on_the_results": {"notes": ["Through its 5 As, Ca1 shares faces with 2 Ca, edges with 8 Ca, and corners with 13 Ca (Ca–As–Ca 96 to 164°). Through its 5 As, Ca2 shares faces with 3 Ca, edges with 5 Ca, and corners with 16 Ca (Ca–As–Ca 92 to 164°). That count leaves out Bi.", "No lower state came from starting with parallel or opposed spins.", "Its Fermi level lies about 0.6 eV below a gap of about 1.6 eV, with 2 holes between them for every 14 atoms.", "Spin–orbit coupling's change in the states at the Fermi level is so large that it may come from a sharp peak in the density of states, and is then unreliable."], "on_the_method": {"known_error": "On compounds with a large volume per atom in our tests, it missed measured formation enthalpies by 0.06 eV per atom and volumes by 1.7% on average. Its competing phases and elements may have used any of our builds. Put on one zero, their energies agreed within 0.13 meV per atom in nine of ten, but about one magnetic run in fifty ended in another state."}}, "run_times": {"relaxation_and_ground_state": ["The learned potential PET-MAD, first guess at the structure, which DFT may not use (14 atoms): 10 s on 4 vCPUs (Intel Xeon).", "Our DFT code, r²SCAN+rVV10 single point, 2 runs (14 atoms): 19 s (96 k-points, light settings) and 22 s (3×3×3 k-mesh, spin-polarised) on 4 vCPUs (Intel Xeon).", "Our DFT code, r²SCAN+rVV10 single point, 6 runs: from 7 s (14 atoms, 128 k-points, light settings) to 54 s (28 atoms, 64 k-points, spin-polarised, light settings) on 16 vCPUs, summing to 2.2 min.", "Our DFT code, r²SCAN+rVV10 relaxation (14 atoms, 96 k-points, 4 steps): 14 s on 16 vCPUs (AMD EPYC).", "Our DFT code, r²SCAN+rVV10 single point with band energies (14 atoms, 108 k-points, bands at 87 k-points): 22 s on 16 vCPUs (AMD EPYC).", "Our DFT code, r²SCAN+rVV10 single point with density of states (14 atoms, 4×4×4 k-mesh, 8×8×8 k-mesh for the density of states): 19 s on 16 vCPUs (AMD EPYC).", "Our DFT code, r²SCAN+rVV10+SOC single point with density of states (14 atoms, 4×4×4 k-mesh, 8×8×8 k-mesh for the density of states): 59 s on 16 vCPUs (AMD EPYC).", "Together these used 70 vCPU-minutes."]}}